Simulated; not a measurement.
{"formula": "Ca2AcCuS4", "space_group": "Cmcm", "property": "effective masses", "method": {"name": "r²SCAN without spin–orbit coupling or phonons, as the bare bands' conductivity masses, averaged over each edge's carriers at 300 K", "program": "The DFT code and BoltzTraP2 26.3.1", "known_error": "In our tests against HSE06 with spin–orbit coupling, r²SCAN's mean masses were 8% off for the electrons of 12 semiconductors and 13% off for the holes of nine, which were mostly too light."}, "notes": ["A carrier's mass is the harmonic mean over directions.", "The distance to the next band is the least at one k-point, among the states within 0.1 eV of the edge.", "Coordinates of k are in the reciprocal axes of the conventional cell.", "The remaining notes are on the crystal's structure and ground state.", "r²SCAN puts Cu's and Ag's filled d levels too high, so such a compound's gap is typically 0.6 to 1.1 eV too narrow, and can close."], "structure": {"cell": {"a": 4.024, "b": 13.132, "c": 13.746}, "sites": [["Ca", "8f", 0, 0.3687, 0.0574], ["Cu", "4c", 0, 0.8456, 0.25], ["Ac", "4c", 0, 0.112, 0.25], ["S", "4a", 0, 0, 0], ["S", "4c", 0, 0.4412, 0.25], ["S", "8f", 0, 0.2731, 0.6236]], "relaxed_in": "r²SCAN", "starting_structure": "a calculated one from the Alexandria database"}, "values": {"electron_mass_mₑ": 0.52, "electron_masses_by_direction_mₑ": {"along a": 0.38, "along b": 0.57, "along c": 0.73}, "electron_density_of_states_mass_mₑ": 0.53, "effective_density_of_conduction_states_at_300_K_per_cm3": 9.6e+18, "conduction_bottom_at": "zone-boundary point k = (0, 1, 0)", "distance_to_the_next_conduction_band_eV": 0.3, "hole_mass_mₑ": 1.3, "hole_masses_by_direction_mₑ": {"along c": 0.63, "along a": 2.0, "along b": 4.0}, "hole_density_of_states_mass_mₑ": 1.8, "effective_density_of_valence_states_at_300_K_per_cm3": 6.2e+19, "valence_top_at": "Γ", "distance_to_the_next_valence_band_eV": 0.01}, "ground_state": {"method": "r²SCAN", "program": "dft", "energy_above_hull_meV_per_atom": 16, "magnetic_order": "none"}, "run_times": {"this_property": ["r²SCAN single point with band energies, 6 runs (16 atoms, 24 k-points): from 7 s (bands at 40 k-points) to 88 s (bands at 320 k-points) on 16 vCPUs, summing to 4.7 min.", "BoltzTraP2, band interpolation and Boltzmann transport (16 atoms, 6 bands, 453 irreducible k-points): 15 s on 4 vCPUs (Intel Xeon).", "Together these used 75 vCPU-minutes."]}}